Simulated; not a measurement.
{"material": "amorphous Zn₅₃Sn₂₈Ga₁₉ oxide", "family": "amorphous oxide semiconductors", "design": {"base": "Zn", "second": "Sn", "second_percent": 28, "third": "Ga", "third_percent": 19, "fourth": null, "fourth_percent": 0}, "nominal_atomic_percent": {"Ga": 8.0, "O": 57.89, "Sn": 11.79, "Zn": 22.32}, "method": "One cell of this glass, which learned potentials quenched from the melt and DFT then relaxed. One cell's values scatter about the glass's. Springs kept the hot anions from pairing. So fast a quench leaves more disorder than a real glass has, and the composition may really crystallise or unmix. VASP then calculated the cells in r²SCAN+rVV10 at one k-point, without spin. A cell counts as relaxed if no force is over 0.15 eV/Å. A learned potential proposes how the ions follow a strain or a field, and directions in which it slides are pinned. That can leave one cell's modulus a fifth too high. The moduli are Voigt's averages, an upper bound. Neighbours are counted within 1.32 times the cation's usual distance to its three nearest anions, and their means are over the cations. The mean bond length averages each kind of bond's median. The formation energy is from the elements' crystals and molecules, whose runs had their own cutoff and k-meshes, with no correction. The electrons' responses are plain r²SCAN's. The spectrum is of independent electrons on a finer mesh, with the empty bands raised by HSE06's shift. Tauc's line is fitted where α is 30,000 to 200,000 per cm, and no gap is given where it ends well below the cells' lowest transitions. The index is at 633 nm, from ε∞ in a finite field, with that spectrum's dispersion.", "check_against_measurements": {"summary": "Against measurements on dense films and bulk glasses of oxides and oxynitrides, this method's mean error, and its root-mean-square error in a change, were: density 1% low and 5% (45 cases); Young's modulus 18% low and 21% (29 cases); index 1% high and 3% (34 cases); dielectric constant κ 3% low and 37% (76 cases); Tauc gap 13% low and 23% (31 cases, and 1 with no value). Over amorphous materials of all sorts, they were 1% high and 2% for 50 bond lengths, and 1% high and 13% for 53 coordination numbers. No formation energy or thermal conductivity was compared.", "properties": {"density": {"bar": "met", "least_change_taken_as_resolved": "12%"}, "Young's modulus": {"bar": "missed, with an error in a change of 21% (23% among films), against a bar of 11% and 64% for predicting no change", "least_change_taken_as_resolved": "26%"}, "refractive index": {"bar": "missed, with an error in a change of 4.1% among films, against a bar of 3.5% and 19% for predicting no change", "least_change_taken_as_resolved": "7%"}, "dielectric constant κ": {"bar": "missed, with an error in a change of 37% (45% among films), against a bar of 15% and 90% for predicting no change", "least_change_taken_as_resolved": "57%"}, "mean bond length": {"bar": "missed, with an error in a change of 2.7% among films, against a bar of 2% and 22% for predicting no change", "least_change_taken_as_resolved": "4%"}, "mean coordination number": {"bar": "missed, with an error in a change of 13% (15% among films), against a bar of 10% and 69% for predicting no change", "least_change_taken_as_resolved": "17%"}}}, "atoms_in_the_cell": {"Ga": 8, "O": 58, "Sn": 12, "Zn": 22}, "density_g_per_cm3": 5.657, "youngs_modulus_gpa": 99.925, "mean_coordination": 4.595, "mean_bond_length_angstrom": 1.988, "formation_energy_ev_per_atom": -1.701, "bulk_modulus_gpa": 104.16, "shear_modulus_gpa": 37.282, "failures": [], "structure_from_the_learned_potential": {"cubic_cell_side_angstrom": 10.867, "positions_angstrom": {"Ga": [[5.627, 0.331, 1.755], [7.623, 3.231, 7.389], [3.444, 1.13, 3.617], [4.298, 2.576, 9.103], [10.668, 2.221, 6.669], [2.92, 2.354, 6.283], [4.78, 4.858, 7.001], [1.997, 9.372, 3.316]], "O": [[2.865, 1.576, 9.65], [3.729, 3.458, 7.588], [5.841, 1.67, 9.275], [7.019, 4.743, 0.88], [3.03, 2.73, 4.468], [6.481, 1.901, 1.139], [4.434, 5.641, 5.396], [4.987, 4.886, 2.601], [3.357, 8.104, 3.035], [10.612, 4.473, 9.353], [7.489, 1.447, 7.047], [7.134, 9.998, 1.711], [4.425, 3.994, 10.342], [4.966, 5.908, 8.509], [3.411, 8.288, 6.411], [2.524, 5.549, 0.722], [5.868, 9.859, 7.257], [1.005, 8.782, 4.794], [5.868, 7.415, 0.944], [8.094, 6.798, 9.905], [7.61, 5.17, 3.91], [4.613, 1.232, 6.204], [2.104, 6.217, 8.61], [6.438, 4.219, 6.427], [2.115, 0.721, 6.852], [3.295, 9.935, 8.471], [6.321, 7.504, 3.777], [3.598, 7.911, 10.445], [10.506, 0.93, 5.406], [9.128, 3.136, 0.347], [6.917, 6.98, 6.91], [2.967, 10.482, 4.675], [1.013, 2.746, 0.57], [0.679, 9.33, 8.075], [1.999, 0.318, 2.532], [0.212, 5.983, 6.158], [7.866, 1.88, 4.087], [9.23, 3.484, 6.406], [9.619, 9.678, 3.081], [3.739, 2.269, 1.79], [8.314, 7.412, 1.936], [10.312, 5.691, 0.919], [8.749, 7.943, 5.132], [9.93, 1.047, 1.965], [8.399, 0.837, 9.926], [1.07, 10.795, 10.704], [7.652, 4.136, 9.027], [2.129, 5.75, 3.852], [1.225, 3.405, 6.459], [5.227, 0.711, 3.474], [10.859, 1.472, 8.374], [6.438, 9.551, 9.859], [10.416, 3.767, 3.632], [7.201, 10.073, 4.904], [8.504, 9.647, 7.902], [4.21, 10.458, 0.809], [0.984, 8.441, 1.895], [9.461, 9.042, 0.059]], "Sn": [[2.384, 1.2, 0.742], [3.58, 5.999, 9.95], [3.962, 10.222, 6.499], [1.576, 0.19, 8.743], [7.075, 0.16, 8.539], [6.651, 6.116, 2.329], [7.459, 8.798, 6.455], [8.895, 5.019, 10.528], [7.891, 8.828, 3.462], [5.265, 3.498, 1.232], [7.503, 8.409, 0.228], [8.639, 3.614, 4.464]], "Zn": [[10.245, 7.517, 1.437], [0.82, 4.693, 4.852], [6.378, 1.037, 5.176], [3.203, 7.176, 4.882], [6.865, 6.12, 8.601], [4.512, 9.534, 9.863], [3.638, 4.493, 3.948], [9.41, 0.602, 3.861], [10.434, 2.424, 9.941], [10.765, 10.157, 1.413], [8.408, 0.563, 0.966], [2.092, 6.74, 2.164], [10.571, 7.565, 5.369], [7.398, 2.52, 10.294], [4.239, 8.433, 1.382], [9.949, 9.266, 9.096], [10.454, 2.898, 1.918], [2.247, 8.045, 7.964], [0.693, 5.105, 7.759], [0.931, 10.45, 5.663], [6.485, 6.08, 5.274], [0.959, 4.7, 0.083]]}}, "structure_relaxed_by_dft": {"cubic_cell_side_angstrom": 10.847, "positions_angstrom": {"Ga": [[5.676, 0.351, 1.75], [7.595, 3.208, 7.395], [3.463, 1.16, 3.588], [4.321, 2.596, 9.057], [10.623, 2.202, 6.657], [2.903, 2.337, 6.273], [4.742, 4.886, 7.001], [2.039, 9.368, 3.416]], "O": [[2.895, 1.582, 9.626], [3.68, 3.488, 7.576], [5.873, 1.694, 9.218], [7.022, 4.745, 0.877], [3.006, 2.737, 4.46], [6.441, 1.932, 1.099], [4.43, 5.631, 5.367], [4.974, 4.883, 2.593], [3.368, 8.068, 3.048], [10.607, 4.468, 9.348], [7.477, 1.43, 6.993], [7.113, 9.943, 1.69], [4.419, 4.009, 10.308], [4.957, 5.941, 8.51], [3.385, 8.271, 6.399], [2.548, 5.541, 0.741], [5.837, 9.832, 7.222], [0.988, 8.778, 4.838], [5.81, 7.367, 0.905], [8.098, 6.786, 9.854], [7.591, 5.158, 3.897], [4.598, 1.255, 6.247], [2.095, 6.215, 8.597], [6.408, 4.224, 6.458], [2.091, 0.674, 6.794], [3.276, 9.908, 8.452], [6.285, 7.495, 3.756], [3.535, 7.942, 10.438], [10.408, 0.859, 5.45], [9.14, 3.144, 0.36], [6.879, 6.966, 6.888], [3.125, 10.435, 4.601], [1.032, 2.742, 0.573], [0.634, 9.38, 7.982], [1.974, 0.311, 2.522], [0.147, 5.914, 6.139], [7.852, 1.887, 4.07], [9.205, 3.481, 6.407], [9.598, 9.643, 3.083], [3.703, 2.312, 1.805], [8.275, 7.395, 1.906], [10.311, 5.745, 0.903], [8.725, 7.916, 5.1], [9.925, 1.011, 1.939], [8.413, 0.806, 9.848], [1.106, 10.765, 10.676], [7.656, 4.122, 9.03], [2.105, 5.737, 3.858], [1.211, 3.376, 6.451], [5.271, 0.817, 3.454], [0.004, 1.467, 8.372], [6.412, 9.546, 9.83], [10.399, 3.736, 3.627], [7.152, 10.047, 4.871], [8.479, 9.63, 7.845], [4.209, 10.48, 0.82], [1.0, 8.429, 1.945], [9.383, 9.105, 0.064]], "Sn": [[2.412, 1.207, 0.736], [3.576, 6.027, 9.947], [3.935, 10.208, 6.465], [1.604, 0.219, 8.728], [7.044, 0.157, 8.487], [6.626, 6.104, 2.32], [7.425, 8.771, 6.416], [8.891, 5.019, 10.52], [7.86, 8.808, 3.436], [5.245, 3.512, 1.21], [7.45, 8.346, 0.186], [8.625, 3.614, 4.465]], "Zn": [[10.215, 7.58, 1.426], [0.839, 4.64, 4.844], [6.363, 1.057, 5.171], [3.233, 7.154, 4.872], [6.879, 6.048, 8.553], [4.496, 9.535, 9.85], [3.621, 4.484, 3.923], [9.373, 0.598, 3.846], [10.462, 2.445, 9.932], [0.095, 10.194, 1.568], [8.577, 0.27, 0.833], [2.083, 6.727, 2.174], [10.549, 7.489, 5.312], [7.445, 2.467, 10.33], [4.215, 8.444, 1.389], [9.905, 9.376, 9.092], [10.424, 2.864, 1.918], [2.243, 8.041, 7.963], [0.692, 5.083, 7.747], [0.654, 10.251, 5.961], [6.465, 6.052, 5.256], [0.972, 4.709, 0.105]]}}, "run_times": ["melt and quench on the learned potential PET-MAD-S 1.6 (with VASP's single points, to correct its pressure), 6 runs (100 to 102 atoms): 2,121 to 4,266 s each on 16 vCPUs (AMD EPYC, Intel Xeon).", "r²SCAN+rVV10 relaxation in VASP, 6 runs (100 to 102 atoms): 666 to 1,482 s each on 16 vCPUs (AMD EPYC, Intel Xeon).", "r²SCAN response to a field in VASP, 4 runs (100 to 102 atoms): 1,512 to 3,418 s each on 16 vCPUs (AMD EPYC, Intel Xeon).", "r²SCAN+rVV10 force constants in VASP, 4 runs (100 to 102 atoms): 1,932 to 2,142 s each on 16 vCPUs (AMD EPYC, Intel Xeon).", "r²SCAN+rVV10 elastic constants in VASP, 6 runs (100 to 102 atoms): 2,326 to 5,575 s each on 16 vCPUs (AMD EPYC, Intel Xeon).", "HSE06 levels in VASP, 4 runs (100 to 102 atoms): 216 to 443 s each on 16 vCPUs (AMD EPYC, Intel Xeon).", "r²SCAN optical spectrum in VASP, 4 runs (100 to 102 atoms): 1,332 to 2,548 s each on 16 vCPUs (AMD EPYC, Intel Xeon)."]}